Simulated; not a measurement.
{"formula": "KIrCl4", "space_group": "C2/c", "property": "effective masses", "method": {"name": "r²SCAN+rVV10 without spin–orbit coupling or phonons, as the bare bands' conductivity masses, averaged over each edge's carriers at 300 K", "program": "The DFT code and BoltzTraP2 26.3.1"}, "notes": ["A carrier's mass is the harmonic mean over directions.", "The distance to the next band is the least at one k-point, among the states within 0.1 eV of the edge.", "Spin–orbit coupling on its heavy atoms can change the masses markedly.", "Coordinates of k are in the reciprocal axes of the conventional cell.", "The remaining notes are on the crystal's structure and ground state.", "In our tests on compounds of Rh, Ir, Pd, Pt or Au with oxygen or a halogen, the gap in r²SCAN+rVV10 was typically 30 to 50% narrower than HSE06's, which may itself be too wide.", "With spin–orbit coupling a gap in r²SCAN+rVV10 is usually too narrow, so it needn't be nearer the real one than the gap without."], "caution": "Some of these results are doubtful; see the notes after them.", "values": {"electron_mass_mₑ": 4.2, "electron_masses_by_direction_mₑ": {"along b": 3.1, "at 7° from a": 3.6, "at 7° from the normal to the ab plane": 8.4}, "electron_density_of_states_mass_mₑ": 10, "effective_density_of_conduction_states_at_300_K_per_cm3": 7.9e+20, "conduction_bottom_at": "near k = (0.2, 0.07, 0.43)", "distance_to_the_next_conduction_band_eV": 0.0, "hole_mass_mₑ": 15, "hole_masses_by_direction_mₑ": {"at 16° from [10−1]": 12, "at 9° from [101]": 17, "along b": 18}, "hole_density_of_states_mass_mₑ": 17, "effective_density_of_valence_states_at_300_K_per_cm3": 1.7e+21, "valence_top_at": "zone-boundary point k = (0.5, 0.5, 0)", "distance_to_the_next_valence_band_eV": 0.0}, "structure": {"cell": {"a": 9.293, "b": 13.048, "c": 6.153, "beta": 112.64}, "sites": [["K", "4e", 0, 0.1899, 0.25], ["Ir", "4e", 0, 0.5652, 0.25], ["Cl", "8f", 0.1505, 0.438, 0.1593], ["Cl", "8f", 0.1608, 0.3079, 0.6994]], "relaxed_in": "r²SCAN+rVV10", "starting_structure": "a calculated one from the Alexandria database"}, "ground_state": {"method": "r²SCAN+rVV10", "program": "dft", "energy_above_hull_meV_per_atom": 64, "magnetic_order": "none"}, "notes_on_the_results": {"notes": ["The remaining notes are on the crystal's structure and ground state.", "The crystal's relaxation moved far from the starting structure."], "on_the_method": {"known_error": "We have no test on bands as narrow as its electrons' and holes', whose masses depend strongly on the functional, and whose real carriers often hop as small polarons."}}, "run_times": {"this_property": ["r²SCAN+rVV10 single point with band energies, 5 runs (12 atoms, 24 k-points): from 13 s (bands at 54 k-points) to 29 s (bands at 295 k-points) on 16 vCPUs (Intel Xeon), summing to 1.9 min.", "r²SCAN+rVV10 single point with band energies (12 atoms, 24 k-points, bands at 1 k-point): 12 s on 4 vCPUs (Intel Xeon).", "BoltzTraP2, band interpolation and Boltzmann transport (12 atoms, 9 bands, 569 irreducible k-points): 6 s on 4 vCPUs (Intel Xeon).", "Together these used 32 vCPU-minutes."]}}